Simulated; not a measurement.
{"formula": "Rb2Mn3S4", "space_group": "Ibam", "property": "band gap and magnetic moments under pressure", "method": {"name": "r²SCAN+rVV10, from cells of slightly less and more volume with the shape and atoms relaxed, at 0 K", "program": "dft", "known_error": "In our tests of r²SCAN on nine mostly stiff crystals without moments, the gap's dE/d ln V was on average 1.0 eV from the measured one and its dE/dP 7 meV per GPa, though a soft crystal's error per GPa can be many times that, and those tests say nothing of a magnet's slopes."}, "notes": ["The remaining notes are on the crystal's structure and ground state.", "Without a U, the gap in r²SCAN+rVV10 of a compound with moments on an open d shell can be several times too narrow.", "r²SCAN+rVV10 can choose the wrong magnetic order, or give one to a crystal that really has none."], "caution": "The crystal's structure or ground state is in some doubt; see the notes after the results.", "structure": {"cell": {"a": 5.724, "b": 11.17, "c": 13.526}, "sites": [["Rb", "8j", 0.2331, 0.3797, 0], ["Mn", "4a", 0, 0, 0.25], ["Mn", "8g", 0, 0.2626, 0.25], ["S", "16k", 0.2268, 0.1325, 0.1485]], "relaxed_in": "r²SCAN+rVV10", "starting_structure": "a calculated one from the Materials Project"}, "values": {"gap_slope_with_pressure_meV_per_GPa": -58.4, "gap_slope_with_log_volume_eV": 1.88, "least_direct_gap_slope_with_log_volume_eV": 2.15, "log_moment_slope_with_log_volume": 0.21, "hydrostatic_bulk_modulus_GPa": 32.2}, "ground_state": {"method": "r²SCAN+rVV10", "program": "dft", "energy_above_hull_meV_per_atom": 0, "band_gap_eV": 2.17, "magnetic_order": "antiferromagnetic"}, "notes_on_the_results": {"notes": ["With 2% less and more volume (steps of 0.02 in ln V), and the shape and atoms relaxed, in the same magnetic order, the pressure changes by +0.68 and −0.61 GPa, which is a bulk modulus of 32.2 GPa. Each 1% of volume changes a by 0.33%, b by 0.27% and c by 0.40%.", "The r²SCAN+rVV10 gap changes by −38 meV when squeezed and by +37 meV when stretched, so dE/d ln V is 1.88 eV and dE/dP is −58.4 meV per GPa.", "The least direct gap changes by −45 meV when squeezed and by +41 meV when stretched, so its dE/d ln V is 2.15 eV and its dE/dP is −66.9 meV per GPa.", "The integral of the spin density's size, which is 1.51 μB per atom, changes by −0.43% when squeezed and by +0.41% when stretched, so d ln m/d ln V is 0.21.", "The remaining notes are on the crystal's structure and ground state.", "Only estimates put some other structures of this formula higher, so one may still be lower. They rest partly on a stored DFT result in the DFT code's r²SCAN, shifted by a fit to the scale of the DFT code's r²SCAN+rVV10, and partly on a structure that a learned potential relaxed, and DFT didn't."]}, "run_times": {"this_property": ["r²SCAN+rVV10 relaxation in a fixed cell, 6 runs (18 atoms, 135 k-points, spin-polarised): from 40 s (1 step) to 97 s (4 steps) on 16 vCPUs (AMD EPYC), summing to 6.3 min.", "r²SCAN+rVV10 single point with band energies, 3 runs (18 atoms, 135 k-points, bands at 42 k-points, spin-polarised): 37 to 46 s each on 16 vCPUs (AMD EPYC), summing to 2.0 min.", "Together these used 2.2 vCPU-hours."]}}